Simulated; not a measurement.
{"formula": "Pb2ZrTiO6", "space_group": "R3m", "property": "a dopant's or impurity's charge states, levels and formation energy", "of": {"defect": "Mn on Ti's site"}, "series": ["Guests on Ti's site in Pb2ZrTiO6 (R3m)", "Mn on Ti's site in different crystals"], "results": {"r²SCAN": {"method": {"name": "r²SCAN supercell at one k-point, searched from several starting structures in PBEsol, with more supplied afterwards, corrected for its size, and set against HSE06's band edges, with the energies of the states that are stable or nearly so from a larger supercell of 130 atoms", "program": "VASP 6.6.1 for the supercells and the alignment of the band edges, and our DFT code for the host's permittivities, gap in HSE06 and competing phases, with our own scripts for the search, the relaxations and the size correction", "known_error": "As it's run here, against 45 measured levels of 3d metals on a site (19 in Si or Ge), this method was 0.21 eV off on average, or 17% of the gap (101% at worst), and mostly too high, where guessing mid-gap is 24% off. Any that it didn't find in the gap (8) count as at its edge. That missed our pass mark, since it often mistook the change from one guest to another. As it's run here, 30 levels of 3d metals were 0.19 eV from measured ones on average, or 22% of their mean depth, and mostly too high. Any that it didn't find in the gap (1) count as at its edge. The tests of the method as it's run here weren't blind: the calculation, and our rules for which values count, were refined after results on those cases had been seen, though nothing was fitted to them. With earlier builds and no larger supercell, a blind test passed our mark on 28 levels of Ti to Cu, nearly all in tetrahedral semiconductors, whose depths were 0.18 eV from measured ones on average (21% of the mean depth), though both in gaps of over 3.5 eV were 0.8 eV too high. Formation energies were checked only for 8 interstitial 3d metals in Si, and were 0.43 eV (16%) from measured ones on average, and mostly too low.", "formation_energies": "They are VASP's, all shifted by under 0.01 eV, which is our DFT code's difference from it on single points at a charge of 0, each with its own elements. That is because VASP's PAW files here are lighter."}, "values": {"host_band_gap_in_HSE06_eV": 3.88, "stable_charges": null, "transition_levels": [{"charges": "+3/+2", "above_valence_band_eV": null, "below_conduction_band_eV": null}], "formation_energy_with_fermi_level_at_valence_band_top_eV": {"+3": 0.05, "+2": null}, "formation_energy_with_fermi_level_in_mid_gap_eV": null, "growth_for_these_energies": {"favours_the_defect": "most", "chemical_potentials_from_elements_at_0_K_eV": {"Mn": -2.02, "Ti": -5.74}, "in_equilibrium_with": ["the phases into which the crystal would decompose, in its place", "solid PbMnO₃ from Alexandria", "solid PbTiO₃ from the Materials Project"]}, "unpaired_electrons": {"+3": 2}}, "bader_charges": {"method": "Bader's partition of r²SCAN's density in our DFT code, on VASP's structures and spins, in units of e. They are usually much smaller than formal charges.", "by_the_cell's_charge": {"+3": {"guest": 2.07, "atom_that_it_replaces": 2.35, "nearest_neighbours": [{"element": "O", "count": 6, "mean_charge": -1.16, "in_the_perfect_crystal": -1.3}]}, "0": {"guest": 2.02, "atom_that_it_replaces": 2.35, "nearest_neighbours": [{"element": "O", "count": 6, "mean_charge": -1.25, "in_the_perfect_crystal": -1.3}]}, "−1": {"guest": 1.84, "atom_that_it_replaces": 2.35, "nearest_neighbours": [{"element": "O", "count": 6, "mean_charge": -1.3, "in_the_perfect_crystal": -1.3}]}, "−2": {"guest": 1.54, "atom_that_it_replaces": 2.35, "nearest_neighbours": [{"element": "O", "count": 6, "mean_charge": -1.33, "in_the_perfect_crystal": -1.3}]}}}, "second_code": {"method": "Our DFT code repeated the stable states in r²SCAN as single points on VASP's structures and spins, with its own PAW files and its own energies of the elements. It then searched each for a lower electronic state, with the spin free and the atoms held. The structures, the band edges, any change in a larger supercell and any hydrogen-like estimate are taken from the first calculation, so those aren't checked.", "search_by_charge": {"+3": "It found no state more than 0.05 eV lower.", "0": "It found no state more than 0.05 eV lower.", "−1": "It found no state more than 0.05 eV lower.", "−2": "It found no state more than 0.05 eV lower."}}}, "HSE06": {"method": {"name": "HSE06 supercell at one k-point, with the atoms relaxed from where r²SCAN left them after a search in PBEsol, and also from where the other hybrid did, and from the structures that were supplied afterwards, and corrected for its size, with r²SCAN's changes of energy in a larger supercell of 130 atoms", "program": "Our DFT code, after the semilocal runs in VASP 6.6.1, with our own scripts for the search, the relaxations and the size correction", "known_error": "As it's run here, against 45 measured levels of 3d metals on a site (19 in Si or Ge), this method was 0.18 eV off on average, or 16% of the gap (101% at worst), where guessing mid-gap is 24% off. Any that it didn't find in the gap (7) count as at its edge. That missed our pass mark, since it often mistook the change from one guest to another. As it's run here, 30 levels of 3d metals were 0.18 eV from measured ones on average, or 21% of their mean depth. Any that it didn't find in the gap (5) count as at its edge. The tests of the method as it's run here weren't blind: the calculation, and our rules for which values count, were refined after results on those cases had been seen, though nothing was fitted to them."}, "values": {"host_band_gap_eV": 3.92, "stable_charges": null, "transition_levels": [{"charges": "+3/0", "above_valence_band_eV": null, "below_conduction_band_eV": null}, {"charges": "0/-1", "above_valence_band_eV": null, "below_conduction_band_eV": null}, {"charges": "-1/-2", "above_valence_band_eV": null, "below_conduction_band_eV": null}, {"charges": "-2/-3", "above_valence_band_eV": null, "below_conduction_band_eV": null}]}}, "DD-RSH-CAM": {"method": {"name": "DD-RSH-CAM supercell at one k-point, with the atoms relaxed from where r²SCAN left them after a search in PBEsol, and from the structures that were supplied afterwards, and corrected for its size, with r²SCAN's changes of energy in a larger supercell of 130 atoms", "program": "Our DFT code, after the semilocal runs in VASP 6.6.1, with our own scripts for the search, the relaxations and the size correction", "known_error": "As it's run here, against 42 measured levels of 3d metals on a site (19 in Si or Ge), this method was 0.23 eV off on average, or 19% of the gap (89% at worst), where guessing mid-gap is 24% off. Any that it didn't find in the gap (7) count as at its edge. That missed our pass mark, since it often mistook the change from one guest to another. It gave no value for 3 more. As it's run here, 27 levels of 3d metals were 0.44 eV from measured ones on average, or 51% of their mean depth. We count that as a miss. Any that it didn't find in the gap (7) count as at its edge. It gave no value for 3 more, which may be the harder ones. The tests of the method as it's run here weren't blind: the calculation, and our rules for which values count, were refined after results on those cases had been seen, though nothing was fitted to them."}, "values": {"host_band_gap_eV": 4.42, "stable_charges": null, "transition_levels": [{"charges": "+3/0", "above_valence_band_eV": null, "below_conduction_band_eV": null}, {"charges": "0/-1", "above_valence_band_eV": null, "below_conduction_band_eV": null}, {"charges": "-1/-2", "above_valence_band_eV": null, "below_conduction_band_eV": null}, {"charges": "-2/-3", "above_valence_band_eV": null, "below_conduction_band_eV": null}]}}}, "agreement": "No functional gave this defect settled charges or levels, so there are none to compare. At a charge of −3 their spins differ, with a net moment of 0 μB in r²SCAN, 4 μB in HSE06 and 4 μB in DD-RSH-CAM.", "explaining_quantities": {"about": "These are for the first supercell, and the charges that came out stable, except those whose energy is only an estimate. Each functional relaxes from the last one's structure, and stops once it's predicted to gain under 8 meV more (16 in r²SCAN, after its first step), so distances may be a few hundredths of an Å off its own minimum, or still the last one's. One k-point can split bonds that should be equal, by as much as 6% for a soft centre in a narrow gap, and so a splitting of that size doesn't show a real distortion. A guest's move off its site may be false too. Orbitals are Kohn–Sham ones at the supercell's one k-point, which misses the band edges, and count from that functional's own valence-band top with no correction for the cell's charge, so they aren't transition levels. The nearest atoms needn't all be bonded.", "host_band_edges_on_r²SCAN's_structure_with_the_mean_potentials_aligned": {"r²SCAN": {"valence_band_top_eV": 0.0, "conduction_band_bottom_eV": 2.99}, "HSE06": {"valence_band_top_eV": -0.43, "conduction_band_bottom_eV": 3.45}}, "host_static_permittivity_in_r²SCAN_principal_values": [30.0, 177.4, 177.4], "r²SCAN": {"moments_and_shares": "within VASP's atomic spheres", "nearest_atoms_of_the_replaced_atom_Å": {"O": [1.9, 1.9, 1.91, 2.07, 2.07, 2.07]}, "by_charge": {"+3": {"is_settled": false, "nearest_atoms_Å": {"O": [1.79, 1.86, 1.92, 1.93, 1.95, 1.99]}, "guest_off_its_site_Å": 0.07, "largest_move_of_a_host_atom_Å": 0.65, "the_cell's_moment_μB": 2, "moment_on_the_guest_μB": 2.55, "highest_filled_orbital": {"eV": -0.19, "percent_on_the_guest": 10}, "lowest_empty_orbital": {"eV": 0.13, "percent_on_the_guest": 22}}, "0": {"is_settled": false, "nearest_atoms_Å": {"O": [1.89, 1.9, 1.9, 1.96, 1.97, 1.97]}, "guest_off_its_site_Å": 0.09, "largest_move_of_a_host_atom_Å": 0.09, "the_cell's_moment_μB": 3, "moment_on_the_guest_μB": 2.79, "highest_filled_orbital": {"eV": -0.16, "percent_on_the_guest": 9}, "lowest_empty_orbital": {"eV": 2.33, "percent_on_the_guest": 58}}, "-1": {"is_settled": false, "nearest_atoms_Å": {"O": [1.92, 1.96, 1.97, 2.01, 2.1, 2.17]}, "guest_off_its_site_Å": 0.07, "largest_move_of_a_host_atom_Å": 0.16, "the_cell's_moment_μB": 4, "moment_on_the_guest_μB": 3.67, "highest_filled_orbital": {"eV": 1.36, "percent_on_the_guest": 61}, "lowest_empty_orbital": {"eV": 2.35, "percent_on_the_guest": 61}}, "-2": {"is_settled": false, "nearest_atoms_Å": {"O": [2.07, 2.08, 2.09, 2.16, 2.2, 2.21]}, "guest_off_its_site_Å": 0.04, "largest_move_of_a_host_atom_Å": 0.31, "the_cell's_moment_μB": 5, "moment_on_the_guest_μB": 4.45, "highest_filled_orbital": {"eV": 1.9, "percent_on_the_guest": 70}, "lowest_empty_orbital": {"eV": 3.14, "percent_on_the_guest": 0}}}}, "HSE06": {"moments_and_shares": "Hirshfeld's and Voronoi's, in our DFT code", "nearest_atoms_of_the_replaced_atom_Å": {"O": [1.88, 1.88, 1.89, 2.09, 2.09, 2.09]}, "by_charge": {"+3": {"is_settled": false, "nearest_atoms_Å": {"O": [1.86, 1.87, 1.9, 1.91, 1.93, 1.97]}, "guest_off_its_site_Å": 0.18, "largest_move_of_a_host_atom_Å": 0.76, "the_cell's_moment_μB": 2, "moment_on_the_guest_μB": 2.77, "highest_filled_orbital": {"eV": -0.26, "percent_on_the_guest": 1}, "lowest_empty_orbital": {"eV": 1.51, "percent_on_the_guest": 4}}, "0": {"is_settled": false, "nearest_atoms_Å": {"O": [1.88, 1.88, 1.89, 1.97, 1.98, 1.98]}, "guest_off_its_site_Å": 0.11, "largest_move_of_a_host_atom_Å": 0.09, "the_cell's_moment_μB": 3, "moment_on_the_guest_μB": 2.82, "highest_filled_orbital": {"eV": -0.23, "percent_on_the_guest": 1}, "lowest_empty_orbital": {"eV": 3.07, "percent_on_the_guest": 52}}, "-1": {"is_settled": false, "nearest_atoms_Å": {"O": [1.92, 1.96, 1.98, 2.02, 2.12, 2.19]}, "guest_off_its_site_Å": 0.09, "largest_move_of_a_host_atom_Å": 0.19, "the_cell's_moment_μB": 4, "moment_on_the_guest_μB": 3.65, "highest_filled_orbital": {"eV": 0.23, "percent_on_the_guest": 40}, "lowest_empty_orbital": {"eV": 3.33, "percent_on_the_guest": 56}}, "-2": {"is_settled": false, "nearest_atoms_Å": {"O": [2.08, 2.09, 2.1, 2.17, 2.21, 2.21]}, "guest_off_its_site_Å": 0.04, "largest_move_of_a_host_atom_Å": 0.27, "the_cell's_moment_μB": 5, "moment_on_the_guest_μB": 4.5, "highest_filled_orbital": {"eV": 1.12, "percent_on_the_guest": 59}, "lowest_empty_orbital": {"eV": 4.13, "percent_on_the_guest": 0}}, "-3": {"is_settled": false, "nearest_atoms_Å": {"O": [2.09, 2.09, 2.09, 2.19, 2.19, 2.23]}, "guest_off_its_site_Å": 0.02, "largest_move_of_a_host_atom_Å": 0.31, "the_cell's_moment_μB": 4, "moment_on_the_guest_μB": 4.5, "highest_filled_orbital": {"eV": 2.17, "percent_on_the_guest": 0}, "lowest_empty_orbital": {"eV": 4.0, "percent_on_the_guest": 0}}}}, "DD-RSH-CAM": {"moments_and_shares": "Hirshfeld's and Voronoi's, in our DFT code", "nearest_atoms_of_the_replaced_atom_Å": {"O": [1.88, 1.88, 1.88, 2.09, 2.09, 2.09]}, "by_charge": {"+3": {"is_settled": false, "nearest_atoms_Å": {"O": [1.86, 1.88, 1.9, 1.9, 1.93, 1.97]}, "guest_off_its_site_Å": 0.21, "largest_move_of_a_host_atom_Å": 0.73, "the_cell's_moment_μB": 2, "moment_on_the_guest_μB": 3.01, "highest_filled_orbital": {"eV": -0.26, "percent_on_the_guest": 0}, "lowest_empty_orbital": {"eV": 2.38, "percent_on_the_guest": 0}}, "0": {"is_settled": false, "nearest_atoms_Å": {"O": [1.88, 1.88, 1.89, 1.98, 1.98, 1.98]}, "guest_off_its_site_Å": 0.11, "largest_move_of_a_host_atom_Å": 0.09, "the_cell's_moment_μB": 3, "moment_on_the_guest_μB": 3.06, "highest_filled_orbital": {"eV": -0.24, "percent_on_the_guest": 0}, "lowest_empty_orbital": {"eV": 3.4, "percent_on_the_guest": 50}}, "-1": {"is_settled": false, "nearest_atoms_Å": {"O": [1.92, 1.97, 1.99, 2.03, 2.13, 2.2]}, "guest_off_its_site_Å": 0.08, "largest_move_of_a_host_atom_Å": 0.21, "the_cell's_moment_μB": 4, "moment_on_the_guest_μB": 3.75, "highest_filled_orbital": {"eV": -0.27, "percent_on_the_guest": 1}, "lowest_empty_orbital": {"eV": 4.0, "percent_on_the_guest": 56}}, "-2": {"is_settled": false, "nearest_atoms_Å": {"O": [2.08, 2.09, 2.1, 2.18, 2.23, 2.24]}, "guest_off_its_site_Å": 0.04, "largest_move_of_a_host_atom_Å": 0.26, "the_cell's_moment_μB": 5, "moment_on_the_guest_μB": 4.59, "highest_filled_orbital": {"eV": -0.02, "percent_on_the_guest": 43}, "lowest_empty_orbital": {"eV": 4.82, "percent_on_the_guest": 0}}, "-3": {"is_settled": false, "nearest_atoms_Å": {"O": [2.08, 2.09, 2.09, 2.18, 2.18, 2.24]}, "guest_off_its_site_Å": 0.02, "largest_move_of_a_host_atom_Å": 0.25, "the_cell's_moment_μB": 4, "moment_on_the_guest_μB": 4.58, "highest_filled_orbital": {"eV": 1.43, "percent_on_the_guest": 0}, "lowest_empty_orbital": {"eV": 4.64, "percent_on_the_guest": 0}}}}}, "structure": {"host": {"relaxed_in": "r²SCAN", "relaxed_by": "our DFT code", "cell": {"a": 5.734, "c": 14.243}, "sites": [["Pb", "3a", 0, 0, 0], ["Pb", "3a", 0, 0, 0.4975], ["Zr", "3a", 0, 0, 0.7297], ["Ti", "3a", 0, 0, 0.2297], ["O", "9b", 0.1667, 0.8333, 0.2936], ["O", "9b", 0.1768, 0.8232, 0.7988]], "starting_structure": "a calculated one from the Materials Project"}, "defect_in_r²SCAN": {"supercell_vectors_Å": [[5.734, -6.621, -4.748], [-2.867, 8.276, -4.748], [5.734, 6.621, 4.748]], "the_16_nearest_atoms_from_the_guest_by_charge_Å": {"+3, not settled": [["O", 0.17, 1.52, 0.93], ["O", -1.24, -0.87, 1.09], ["O", 1.46, -0.81, 0.94], ["O", -1.43, 0.68, -1.1], ["O", 0.0, -1.56, -1.18], ["O", 1.3, 0.71, -1.33], ["Pb", -2.8, -1.47, -0.88], ["Pb", 2.66, -1.66, -1.01], ["Pb", 0.19, -0.04, -3.33], ["Pb", -0.06, -3.12, 1.47], ["Pb", 2.73, 1.65, 1.54], ["Pb", 0.05, 3.51, -0.94], ["Pb", 0.02, 0.07, 3.79], ["O", -1.6, 2.18, 2.86], ["Zr", -2.81, 1.66, -2.23], ["Pb", -3.26, 1.44, 1.74]], "0, not settled": [["O", 1.39, -0.8, 1.01], ["O", -0.01, 1.61, 1.0], ["O", -1.39, -0.81, 1.01], ["O", 1.32, 0.77, -1.23], ["O", -0.01, -1.53, -1.24], ["O", -1.34, 0.76, -1.23], ["Pb", 0.0, -0.01, -3.25], ["Pb", 0.01, 3.25, -0.83], ["Pb", -2.82, -1.62, -0.84], ["Pb", 2.85, -1.62, -0.84], ["Pb", 0.01, -3.22, 1.53], ["Pb", 2.81, 1.62, 1.53], ["Pb", -2.81, 1.64, 1.54], ["Pb", 0.03, 0.01, 3.87], ["Zr", 2.87, 1.65, -2.29], ["Zr", -2.86, 1.68, -2.28]], "-1, not settled": [["O", 1.41, -0.84, 1.01], ["O", -1.42, -0.88, 1.02], ["O", -1.35, 0.75, -1.23], ["O", 1.36, 0.76, -1.27], ["O", 0.01, 1.81, 1.06], ["O", 0.0, -1.64, -1.42], ["Pb", 0.03, -0.09, -3.22], ["Pb", -2.76, -1.61, -0.85], ["Pb", 2.77, -1.61, -0.86], ["Pb", 0.02, 3.26, -0.8], ["Pb", 2.75, 1.62, 1.52], ["Pb", 0.01, -3.2, 1.51], ["Pb", -2.76, 1.65, 1.53], ["Pb", 0.03, 0.03, 3.88], ["Zr", -2.83, 1.67, -2.29], ["Zr", 2.87, 1.66, -2.31]], "-2, not settled": [["O", -1.66, -0.76, 0.98], ["O", 0.28, 1.8, 0.99], ["O", 1.45, -1.15, 0.97], ["O", -1.24, 0.97, -1.47], ["O", -0.16, -1.65, -1.45], ["O", 1.57, 0.56, -1.45], ["Pb", 0.05, -0.02, -3.24], ["Pb", 2.71, -1.64, -0.96], ["Pb", -2.79, -1.55, -0.94], ["Pb", 0.06, 3.22, -0.92], ["Pb", 0.05, -3.2, 1.41], ["Pb", 2.75, 1.63, 1.41], ["Pb", -2.82, 1.6, 1.44], ["Pb", 0.04, -0.02, 3.78], ["Zr", -2.85, -1.68, 2.38], ["Zr", -2.84, 1.69, -2.4]]}}}, "notes": {"on all the methods": ["Charges from +3 to −3 were calculated, in a supercell of 60 atoms whose images lie 10.0 Å apart. There, at one mean-value k-point, away from Γ, VASP relaxed 109 defect structures with PBEsol, and then, with r²SCAN, the best at each charge that the defect held. A relaxation stops, often at its first step in the second functional, once it is predicted to gain under 4 meV more in the first or 8 meV in the second (16 after its first step), and that gain is counted. One that runs out of steps may have up to 50 meV left. The size correction (after Kumagai and Oba) uses a static permittivity of 30 to 177 by axis. Of the structures in PBEsol, 44 began from random distortions, at charges of +3, +1, 0, −1 and −2. Where PBEsol left other forms near the best there, the lowest few were relaxed in r²SCAN too. Last, at +1, 16 in PBEsol began with two of the host's O atoms joined. That stage found no clearly lower state that is counted. Since the first supercell's size can decide between close structures, four more of them, at charges of +3, −1 and −2, were relaxed in r²SCAN in a larger one too. No clearly lower state came of that. After all that, one more structure was supplied, since other runs of ours suggested a lower state or a further stable charge. At +3 there was one that we had relaxed from a starting structure with opposed moments. That one was relaxed in r²SCAN in the first supercell and, if it was sound there, in the larger one, which decides. That lowered r²SCAN's own state by 0.30 eV at +3. No such find was supplied at other charges, whose changes in the larger supercell stay as they were.", "Only the nearest neighbours are listed, so longer bonds may be left out.", "Every value leaves out spin–orbit coupling, which in r²SCAN narrows the host's gap by 0.03 eV (1%).", "The host was relaxed with its symmetry kept. On a coarser k-mesh that both codes took, VASP's gap with the supercell's PAW files differs from our DFT code's in HSE06 by −0.056 eV (−1.4%), and in DD-RSH-CAM by +0.013 eV (+0.3%). The conduction-band bottom is set by our DFT code's gap, so depths below it from VASP's cells would change by as much against VASP's own.", "DD-RSH-CAM's share of exact exchange comes from the electronic permittivity in r²SCAN, and wasn't made self-consistent. Fitted to the screening in the random-phase approximation on r²SCAN's bands, its inverse range is 1.40 Å⁻¹.", "The search can still miss a lower structure. In 91 settled defects of a random sample, twelve further random starting structures at each charge that they held lowered the least energy at some Fermi level by over 0.1 eV in 11, in r²SCAN's first supercell. The median of those falls was 0.4 eV (17% of the gap), and the largest 1.9 eV. Counting unstable charges too, 27 of 424 states fell by over 0.1 eV. This record's values include no such further random structures.", "To scale any error here, 0.1 eV is 2.6% of this crystal's gap in HSE06. The tests and other runs of ours that the methods' notes cite mostly used earlier builds of the programs."], "on r²SCAN": ["Aligned by the mean electrostatic potential, HSE06's valence-band top lies 0.43 eV below r²SCAN's, and its conduction-band bottom 0.46 eV above r²SCAN's, whose gap is 2.99 eV with the supercell's settings. Unless it is said below, a deep level stays put while those edges move, so its depth changes by that edge's shift.", "With r²SCAN, VASP also relaxed the states that are stable or nearly so in a larger supercell, of 130 atoms whose images lie 12.8 Å apart, and corrected them likewise. That changed their energies by +0.15 eV at +3, −0.03 eV at +1, 0.00 eV at 0, +0.02 eV at −1 and −0.01 eV at −2. The results include those changes, while the structures and the relaxation that follows a capture are the first cell's. Any other charge takes the change of the nearest one that was repeated. Counting from the valence-band top, the first cell alone gave (+3/0) unsettled at 0.18 eV; (0/−1) at 2.19 eV; (−1/−2) at 2.52 eV. Not all of that is settled.", "The level (+3/+2) isn't given: a further electron may well be held like the one before it, but this method can't show how deeply.", "At a charge of +3, with two unpaired electrons and 78% of the atoms' spin on one Mn, it has 6 O at 1.79 to 1.99 Å, where Ti had 6 O at 1.89 to 2.09 Å. At a charge of 0, with three unpaired electrons and 95% of the atoms' spin on one Mn, it has 6 O at 1.89 to 1.97 Å, where Ti had 6 O at 1.89 to 2.09 Å. At a charge of −1, with four unpaired electrons and 94% of the atoms' spin on one Mn, it has 6 O at 1.92 to 2.17 Å, where Ti had 6 O at 1.89 to 2.09 Å. At a charge of −2, with five unpaired electrons and 93% of the atoms' spin on one Mn, it has 6 O at 2.07 to 2.21 Å, where Ti had 6 O at 1.89 to 2.09 Å.", "These energies put the crystal 31 meV per atom above its competing phases of other formulas, so it is taken as level with them, which narrows the chemical potentials' range or fixes them.", "The following capture's numbers are only for information, and aren't settled, since the energy of one of its two charges isn't. At a charge of −1 the defect can capture a hole from the valence-band top, which frees 2.21 eV. The atoms then move, by 3.3 amu^½ Å in mass-weighted distance, and give 1.08 eV to phonons, so the emission peaks at 1.13 eV. Of that relaxation, 0.28 eV is the correction for the cell's size, mostly for the ions' polarisation beyond it. The motion and its forces are only those within the cell. By the forces that set off that motion, the phonons' mean energy is 66 meV, and so the Huang–Rhys factor is 16. That makes the band 0.63 eV wide at half its height in the cold, and 0.68 eV at 300 K. The two states' parabolas cross 0.29 eV up, which is the classical barrier to capture without light. Any error in HSE06's gap passes into these energies.", "Where Mn has a partly filled d or f shell, its levels are less sure, since r²SCAN misplaces such a shell.", "These further numbers aren't settled. A state at a charge of +2 isn't counted, since some of the charge is in a band. If it is counted, then by r²SCAN's own states, at +3, +2, +1, 0, −1, −2 and −3, (+3/0) lies 0.13 eV above the valence-band top, and the metastable (+3/+2) lies 0.75 eV above the valence-band top. A carrier in a wide orbital is counted from its band edge there, and moves with it from r²SCAN to HSE06. The energy of so spread a hole depends on the cell. At its one k-point, the perfect crystal's highest filled level lies 0.29 eV below the valence-band top.", "Whether a charge more negative than +2 is stable isn't known, since that turns on an energy that this method can't give.", "These numbers aren't settled, and are only for information. The charges that came out stable are +3, 0, −1 and −2. With the Fermi level at the valence-band top, the formation energy came out at 3.90 eV or less at a charge of +2, 0.56 eV at +1, 0.43 eV at 0, 2.64 eV at −1 and 5.13 eV at −2. A bound isn't a run's energy, but that of the next charge with a weakly bound carrier added. Counted from the valence-band top, the runs put the level (+3/0) at 0.13 eV, the level (0/−1) at 2.21 eV and the level (−1/−2) at 2.48 eV. In mid-gap the formation energy came out at 0.43 eV.", "No formation energy is given at a charge of −3, where the spin that lay lowest in PBEsol had some of its charge in a band, so that the one that was kept may be an excited state.", "O₂ is taken as no richer than at 1000 K and 1 bar, and all else is at 0 K.", "In such a compound of Pb and Ti, HSE06's gap may be too wide as well as too narrow, and the levels' depths err with it. The edges' error also passes into the formation energies of charged states, and of those with a shallow or localised carrier.", "The chemical potentials rest on energies at 0 K in r²SCAN, by our DFT code, of the elements, the host and any competing phases, each relaxed within its symmetry and searched for lower magnetic states in small cells. Those phases were picked from lists of known and predicted crystals by earlier calculations and learned potentials' estimates, so one may have been missed. Unmeasured cells that seem to be only the host with a little of the guest weren't counted.", "The formation energy depends only on the difference between the two chemical potentials, and other pairs may give the same."], "on HSE06": ["Our DFT code then relaxed the perfect cell and nine of the defect's structures in HSE06, on the same lattice. The perfect cell's atoms moved by up to 0.04 Å, which gained 0.07 eV, and the defect's structures were given the same moves beforehand. The valence-band top and the gap of 3.92 eV are HSE06's by our DFT code for the crystal's own cell, whose atoms were relaxed likewise, but on a k-mesh and with its symmetry kept. That widened the gap by 0.04 eV.", "At each structure's end our DFT code searched for a lower electronic state, with the net spin free. The atoms were held in that search, so it can miss a state that is lower only once they have moved. For the states that count it found none more than 0.03 eV lower.", "At a charge of +3 the defect was also relaxed from the structure and spin that it has in DD-RSH-CAM, which gave the state that counts, whose gain on relaxing is from there. Last, this hybrid relaxed the defect straight from each supplied structure. At +3 that gave no clearly lower state that is counted.", "With r²SCAN, VASP also relaxed the states that are stable or nearly so in a larger supercell, of 130 atoms whose images lie 12.8 Å apart, and corrected them likewise. That changed their energies by +0.15 eV at +3, −0.03 eV at +1, 0.00 eV at 0, +0.02 eV at −1 and −0.01 eV at −2. HSE06 wasn't run in that cell, and its energies at those charges are given the same changes. Any other charge takes the change of the nearest one that was repeated.", "As the Fermi level rises through the gap, the defect's charge seems to go from +3 to 0, then −1, then −2, then −3. (+3/0) isn't settled: at a charge of +2, a further electron may well be held like the one before it, but this method can't show by how much. The charge of 0 may not be stable at all, since the state at a charge of +2 may lie lower. (0/−1) isn't settled, and came out 1.53 eV above the valence-band top and 2.39 eV below the conduction-band bottom. (−1/−2) isn't settled, and came out 2.18 eV above the valence-band top and 1.74 eV below the conduction-band bottom. (−2/−3) isn't settled, and came out 2.75 eV above the valence-band top and 1.17 eV below the conduction-band bottom.", "Counting from the valence-band top, the study from r²SCAN's energies, in HSE06's gap of 3.88 eV on r²SCAN's structure, has (+3/0) unsettled at 0.13 eV; (0/−1) at 2.21 eV; (−1/−2) at 2.48 eV. Not all of that study's levels are settled.", "At a charge of +3, with two unpaired electrons and 72% of the atoms' spin on one Mn, it has 6 O at 1.86 to 1.97 Å, where Ti had 6 O at 1.87 to 2.11 Å, and one O atom has moved 0.8 Å towards the defect's site. At a charge of 0, with three unpaired electrons and 94% of the atoms' spin on one Mn, it has 6 O at 1.88 to 1.98 Å, where Ti had 6 O at 1.87 to 2.11 Å. At a charge of −1, with four unpaired electrons and 91% of the atoms' spin on one Mn, it has 6 O at 1.92 to 2.19 Å, where Ti had 6 O at 1.87 to 2.11 Å. At a charge of −2, with five unpaired electrons and 90% of the atoms' spin on one Mn, it has 6 O at 2.08 to 2.21 Å, where Ti had 6 O at 1.87 to 2.11 Å. At a charge of −3, with four unpaired electrons and 76% of the atoms' spin on one Mn, it has 6 O at 2.09 to 2.23 Å, where Ti had 6 O at 1.87 to 2.11 Å.", "The defect's own relaxation in HSE06 gained 0.05 eV at +3, 0.05 eV at +1, 0.02 eV at 0, 0.02 eV at −1, 0.13 eV at −2 and 0.60 eV at −3.", "The following capture's numbers are only for information, and aren't settled, since its level isn't. At a charge of −2 the defect can capture a hole from the valence-band top, which frees 2.18 eV. The atoms then move, by 4.8 amu^½ Å in mass-weighted distance, and give 1.35 eV to phonons, so the emission peaks at 0.83 eV. Of that relaxation, 0.31 eV is the correction for the cell's size, mostly for the ions' polarisation beyond it. The motion and its forces are only those within the cell. By the forces that set off that motion, the phonons' mean energy is 63 meV, and so the Huang–Rhys factor is 21. That makes the band 0.69 eV wide at half its height in the cold, and 0.75 eV at 300 K. The two states' parabolas cross 0.13 eV up, which is the classical barrier to capture without light. Any error in HSE06's gap passes into these energies.", "Where Mn has a partly filled d or f shell, its levels are less sure, since its starting structures and spins come mostly from semilocal functionals, and a hybrid too can misplace such a shell.", "These further numbers aren't settled. By HSE06's own states, at +3, +1, 0, −1, −2 and −3, (+3/0) lies 0.09 eV above the valence-band top.", "In such a compound of Pb and Ti, HSE06's gap may be too wide as well as too narrow, and the levels' depths err with it.", "The search can miss holes that are trapped on separate anions, and the hybrid was given a further start for them only where its notes say so, on one choice of atoms. So a state with several holes may lie lower than any here, by some tenths of an eV or more, which would move or add levels on the valence band's side."], "on DD-RSH-CAM": ["Our DFT code then relaxed the perfect cell and eight of the defect's structures in DD-RSH-CAM, on the same lattice. The perfect cell's atoms moved by up to 0.06 Å, which gained 0.17 eV, and the defect's structures were given the same moves beforehand. The valence-band top and the gap of 4.42 eV are DD-RSH-CAM's by our DFT code for the crystal's own cell, whose atoms were relaxed likewise, but on a k-mesh and with its symmetry kept. That widened the gap by 0.05 eV. DD-RSH-CAM's share of exact exchange falls from 100% at short range to 16% at long range, which is the inverse of the crystal's electronic permittivity, and is half way between at 0.3 Å. Where a band edge is made of d levels whose shell isn't full, DD-RSH-CAM's gap can be far too wide: by 1 to 3 eV in the monoxides from MnO to NiO (Liu et al., 2020, J. Phys.: Condens. Matter 32, 015502). In our tests it is 0.7 eV too wide in TiO₂, whose shell is empty, and in LiCoO₂, whose cobalt has no moment, it is 6.5 eV where HSE06 gives 4.2.", "At each structure's end our DFT code searched for a lower electronic state, with the net spin free. The atoms were held in that search, so it can miss a state that is lower only once they have moved. At a charge of +3 the state that counts is that search's, with two unpaired electrons, and lies 3.37 eV below the state with no net spin from which the search began, which is part of its gain on relaxing.", "Last, this hybrid relaxed the defect straight from each supplied structure. At +3 that gave no clearly lower state that is counted.", "With r²SCAN, VASP also relaxed the states that are stable or nearly so in a larger supercell, of 130 atoms whose images lie 12.8 Å apart, and corrected them likewise. That changed their energies by +0.15 eV at +3, −0.03 eV at +1, 0.00 eV at 0, +0.02 eV at −1 and −0.01 eV at −2. DD-RSH-CAM wasn't run in that cell, and its energies at those charges are given the same changes. Any other charge takes the change of the nearest one that was repeated.", "As the Fermi level rises through the gap, the defect's charge seems to go from +3 to 0, then −1, then −2, then −3. (+3/0) isn't settled: at a charge of +2, a further electron may well be held like the one before it, but this method can't show by how much. Whatever that state's energy, the charges +3 and +1 cross 0.57 eV above the valence-band top and 3.84 eV below the conduction-band bottom. The charge of 0 may not be stable at all, since the state at a charge of +2 may lie lower. (0/−1) isn't settled, and came out 0.93 eV above the valence-band top and 3.49 eV below the conduction-band bottom. (−1/−2) isn't settled, and came out 1.87 eV above the valence-band top and 2.54 eV below the conduction-band bottom. (−2/−3) isn't settled, and came out 2.67 eV above the valence-band top and 1.75 eV below the conduction-band bottom.", "Counting from the valence-band top, the study from r²SCAN's energies, in HSE06's gap of 3.9 eV, has (+3/0) unsettled at 0.13 eV; (0/−1) at 2.21 eV; (−1/−2) at 2.48 eV. That puts (0/−1) 1.67 eV and (−1/−2) 1.39 eV below HSE06's conduction-band bottom. Not all of that study's levels are settled.", "At a charge of +3, with two unpaired electrons and 73% of the atoms' spin on one Mn, it has 6 O at 1.86 to 1.97 Å, where Ti had 6 O at 1.86 to 2.11 Å, and one O atom has moved 0.7 Å towards the defect's site. At a charge of 0, with three unpaired electrons and 95% of the atoms' spin on one Mn, it has 6 O at 1.88 to 1.98 Å, where Ti had 6 O at 1.86 to 2.11 Å. At a charge of −1, with four unpaired electrons and 94% of the atoms' spin on one Mn, it has 6 O at 1.92 to 2.20 Å, where Ti had 6 O at 1.86 to 2.11 Å. At a charge of −2, with five unpaired electrons and 92% of the atoms' spin on one Mn, it has 6 O at 2.08 to 2.24 Å, where Ti had 6 O at 1.86 to 2.11 Å. At a charge of −3, with four unpaired electrons and 77% of the atoms' spin on one Mn, it has 6 O at 2.08 to 2.24 Å, where Ti had 6 O at 1.86 to 2.11 Å.", "The defect's own relaxation in DD-RSH-CAM gained 4.91 eV at +3, 0.08 eV at +1, 0.02 eV at 0, 0.04 eV at −1, 0.35 eV at −2 and 1.05 eV at −3.", "The following capture's numbers are only for information, and aren't settled, since its level isn't. At a charge of −1 the defect can capture an electron from the conduction-band bottom, which frees 2.54 eV. The atoms then move, by 4.3 amu^½ Å in mass-weighted distance, and give 1.46 eV to phonons, so the emission peaks at 1.09 eV. Of that relaxation, 0.34 eV is the correction for the cell's size, mostly for the ions' polarisation beyond it. The motion and its forces are only those within the cell. By the forces that set off that motion, the phonons' mean energy is 76 meV, and so the Huang–Rhys factor is 19. That makes the band 0.78 eV wide at half its height in the cold, and 0.83 eV at 300 K. The two states' parabolas cross 0.20 eV up, which is the classical barrier to capture without light. Any error in DD-RSH-CAM's gap passes into these energies.", "Where Mn has a partly filled d or f shell, its levels are less sure, since its starting structures and spins come mostly from semilocal functionals, and a hybrid too can misplace such a shell.", "These further numbers aren't settled. By DD-RSH-CAM's own states, at +3, +1, 0, −1, −2 and −3, (+3/0) lies 0.44 eV above the valence-band top.", "The search can miss holes that are trapped on separate anions, and the hybrid was given a further start for them only where its notes say so, on one choice of atoms. So a state with several holes may lie lower than any here, by some tenths of an eV or more, which would move or add levels on the valence band's side."]}, "run_times": ["HSE06 single point, with a search for lower states, in our DFT code (60 atoms): 20 s on one H200.", "HSE06 relaxation, with a search for lower states, in our DFT code (60 atoms): 18 s on one H200.", "HSE06 band edges of the host in our DFT code (10 atoms): 26 s on 16 vCPUs (AMD EPYC).", "HSE06 relaxation of the host's own cell in our DFT code (10 atoms): 149 s on 8 vCPUs (Intel Xeon).", "HSE06 band edges of the host in our DFT code (10 atoms): 80 s on 8 vCPUs (Intel Xeon).", "HSE06 relaxation, with a search for lower states, in our DFT code, 11 runs (60 atoms): 273 to 2,931 s each on 8 vCPUs (AMD EPYC, Intel Xeon).", "DD-RSH-CAM single point, with a search for lower states, in our DFT code (60 atoms): 26 s on one H200.", "DD-RSH-CAM relaxation, with a search for lower states, in our DFT code (60 atoms): 20 s on one H100.", "DD-RSH-CAM band edges of the host in our DFT code (10 atoms): 46 s on 16 vCPUs (AMD EPYC).", "DD-RSH-CAM relaxation of the host's own cell in our DFT code (10 atoms): 126 s on 8 vCPUs (AMD EPYC).", "DD-RSH-CAM band edges of the host in our DFT code (10 atoms): 94 s on 8 vCPUs (AMD EPYC).", "DD-RSH-CAM relaxation, with a search for lower states, in our DFT code, 9 runs (60 atoms): 1,148 to 11,639 s each on 8 vCPUs (AMD EPYC, Intel Xeon).", "HSE06 single point, with a search for lower states, in our DFT code (60 atoms): 918 s on 8 vCPUs (Intel Xeon).", "DD-RSH-CAM single point, with a search for lower states, in our DFT code (60 atoms): 759 s on 8 vCPUs (Intel Xeon).", "HSE06 single point of a reference in our DFT code, 2 runs (2 to 29 atoms): 37 to 1,838 s each on 8 vCPUs (AMD EPYC).", "r²SCAN single point, with a search for lower states, in our DFT code, 5 runs (60 atoms): 34 to 127 s each on 8 vCPUs (AMD EPYC, Intel Xeon).", "r²SCAN single point of a reference in our DFT code, 2 runs (2 to 29 atoms): 6 to 104 s each on 8 vCPUs (AMD EPYC)."]}